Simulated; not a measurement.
{"formula": "VO(PO4)", "space_group": "P4/n", "property": "electronic permittivity and Born charges", "method": {"name": "HSE06 perturbation theory, with the ions held, on the structure from r²SCAN+rVV10", "program": "dft", "known_error": "In our tests of HSE06 on 19 crystals without moments, the electronic permittivity was typically 2% from the measured one, and at worst 35% too low."}, "notes": ["The indices and the reflectance, at normal incidence, hold well below the gap and above the vibrations, and the polarisability is by Clausius and Mossotti's relation. A single permittivity is a mean over directions, and the single index and the reflectance follow from the mean electronic permittivity. The principal indices are listed lowest first, and the birefringence is their spread.", "Tensors have x along a and y in the plane of a and b, and a Born tensor is that of the atom at its site's listed position, with a row for each direction of the field. An element's sites are numbered in the structure's order.", "The structure's stability wasn't tested in HSE06.", "The remaining notes are on the crystal's structure and ground state.", "The gap in r²SCAN+rVV10 is typically 20 to 30% too narrow, by our tests."], "structure": {"origin_choice": 2, "cell": {"a": 6.16, "c": 4.156}, "sites": [["V", "2c", 0.25, 0.25, 0.1235], ["P", "2a", 0.25, 0.75, 0], ["O", "2c", 0.25, 0.25, 0.7458], ["O", "8g", 0.0487, 0.7272, 0.7844]], "relaxed_in": "r²SCAN+rVV10", "starting_structure": "a calculated one from the Materials Project"}, "values": {"electronic_permittivity": 3.78, "refractive_index": 1.94, "principal_refractive_indices": [1.708, 2.053, 2.053], "birefringence": 0.345, "reflectance_below_the_gap": 0.103, "electronic_polarisability_Å3_per_formula_unit": 9.06, "electronic_permittivity_tensor": [[4.21, 0, 0], [0, 4.21, 0], [0, 0, 2.92]], "born_charges_e": [{"site": "V", "mean": 5.15, "tensor": [[6.07, -0.29, 0], [0.29, 6.07, 0], [0, 0, 3.3]]}, {"site": "P", "mean": 4.68, "tensor": [[5.86, 0.47, 0], [-0.47, 5.86, 0], [0, 0, 2.32]]}, {"site": "O1", "mean": -1.0, "tensor": [[-0.45, 0.05, 0], [-0.05, -0.45, 0], [0, 0, -2.11]]}, {"site": "O2", "mean": -2.21, "tensor": [[-4.42, -0.02, -0.54], [0.09, -1.32, -0.02], [-0.13, -0.03, -0.88]]}]}, "ground_state": {"method": "r²SCAN+rVV10", "program": "dft", "energy_above_hull_meV_per_atom": 21, "magnetic_order": "none"}, "notes_on_the_results": {"notes": ["The remaining notes are on the crystal's structure and ground state.", "The crystal lies 21 meV per atom above another structure of this formula, one from the Materials Project in space group P4/n too but with its atoms arranged differently."]}, "run_times": {"this_property": ["HSE06 single point (14 atoms, 24 k-points): 16 s on 16 vCPUs (AMD EPYC).", "HSE06 DFPT permittivity and Born charges with their ground state (14 atoms, 24 k-points): 1.9 min on 16 vCPUs (AMD EPYC).", "Together these used 34 vCPU-minutes."]}}